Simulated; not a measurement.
{"formula": "BaLa3Ti4O12", "space_group": "P1", "property": "relaxed structure and formation energy", "method": {"name": "r²SCAN+U (U = 1.4 eV on Ti)", "program": "dft", "known_error": "On oxides and halides with a U in our tests, it missed measured formation enthalpies by 0.03 eV per atom and volumes by 1% on average. Its competing phases and elements may have used any of our builds. Put on one zero, their energies agreed within 0.13 meV per atom in nine of ten, but about one magnetic run in fifty ended in another state."}, "notes": ["The hull is built from a list of measured and predicted phases of these elements, in the same method. Most of those were relaxed by a learned potential and then loosely by DFT, which in a few left the potential's cell as it was.", "The energies of the metals with a U, and of O₂, F₂ and Cl₂, each have a shift that is fitted to measured formation enthalpies.", "A label such as La1 counts that element's sites, in the structure's order.", "The formation energy is relative to bcc Ba, double hcp La, Ti's fitted energy and O₂'s fitted energy.", "Our list of phases has no other structure of this formula, so none was compared.", "In our tests on six oxides and oxyhalides of Ti or V with one d electron, the gap in r²SCAN with a U was 0.1 to 0.7 eV too narrow in three, but about 0.8 too wide in the three whose measured gaps are only 0.1 to 0.2 eV.", "r²SCAN+U can choose the wrong magnetic order, or give one to a crystal that really has none.", "A U can give moments to a compound with one d electron that really has none, as it does the metal SrVO₃, and VO₂, whose ions really pair.", "With a U, an order of the d orbitals can distort a crystal far more than it really does."], "caution": "Some of these results are doubtful; see the notes after them.", "values": {"formation_energy_eV_per_atom": -3.533, "energy_above_hull_meV_per_atom": 6, "band_gap_eV": 0.75, "density_g_per_cm3": 6.15, "volume_Å3_per_atom": 12.67, "magnetic_order": "ferromagnetic", "kind_of_order_is_decided_in_this_method": false, "net_moment_μB_per_formula_unit": 3.0, "dimensions_of_bonding": 3, "is_polar": true, "nearest_neighbours_Å": {"Ti–O": 1.95, "La–O": 2.44, "Ba–O": 2.63}, "neighbours": {"Ba": "10 O at 2.63 to 3.06 Å [2 more O at 3.28 to 3.29 Å]", "La1": "9 O at 2.45 to 3.00 Å [1 more O at 3.26 Å]", "La2": "9 O at 2.44 to 3.13 Å [2 more O at 3.23 to 3.31 Å]", "La3": "12 O at 2.44 to 3.23 Å [distorted LaO₁₂ cuboctahedron]", "Ti1, Ti3 and Ti4": "6 O at 1.95 to 2.11 Å [TiO₆ octahedron, angles 84 to 96°]", "Ti2": "6 O at 1.95 to 2.01 Å [TiO₆ octahedron, angles 87 to 97°]", "O1": "2 Ti at 1.95 and 2.09 Å (164° apart), 2 La at 2.53 and 3.13 Å and 2 Ba at 2.63 and 3.06 Å", "O2": "2 Ti at 1.95 and 2.07 Å (168° apart), 1 Ba at 2.66 Å and 3 La (1 at 2.72, 1 at 2.75 and 1 at 3.12 Å)", "O3": "2 Ti at 1.95 and 2.07 Å (169° apart), 1 Ba at 2.67 Å and 3 La (1 at 2.72, 1 at 2.77 and 1 at 3.06 Å)", "O4 and O12": "2 Ti at 1.98 to 2.10 Å (154 to 156° apart) and 3 La (2 at 2.45 to 2.59 and 1 at 2.93 to 3.14 Å)", "O5 and O7": "2 Ti at 1.97 to 2.10 Å (158° apart) and 3 La at 2.44 to 3.00 Å", "O6": "2 Ti at 1.98 and 2.11 Å (155° apart), 1 La at 2.44 Å and 2 Ba at 2.80 and 2.91 Å", "O8, O9, O10 and O11": "2 Ti at 1.98 to 2.09 Å (154 to 157° apart), 2 La at 2.45 to 2.74 Å and 1 Ba at 2.82 to 2.92 Å"}, "shortest_distances_of_other_pairs_Å": {"La–Ti": 3.29, "Ba–Ti": 3.36, "Ba–La": 3.9, "La–La": 3.94, "Ti–Ti": 3.95}, "lowest_mixture_of_other_formulas": [{"formula": "LaTiO3", "space_group": "Pnma", "share_of_atoms": 0.625, "formation_energy_eV_per_atom": -3.576, "structure_is_from": "the Materials Project"}, {"formula": "Ba2LaTi3O9", "space_group": "Cmmm", "share_of_atoms": 0.375, "formation_energy_eV_per_atom": -3.476, "structure_is_by_analogy": true}], "energy_above_that_mixture_meV_per_atom": 6}, "structure": {"cell": {"a": 5.632, "b": 5.664, "c": 7.943, "alpha": 90.22, "beta": 90.21, "gamma": 90.01}, "sites": [["Ba", "1a", 0, 0, 0], ["La", "1a", 0.0511, 0.9886, 0.4999], ["La", "1a", 0.4871, 0.4896, 0.9994], ["La", "1a", 0.5442, 0.4955, 0.4985], ["Ti", "1a", 0.0166, 0.4933, 0.7481], ["Ti", "1a", 0.0167, 0.4937, 0.2511], ["Ti", "1a", 0.5201, 0.997, 0.2507], ["Ti", "1a", 0.5206, 0.9965, 0.7476], ["O", "1a", 0.0408, 0.538, 0.0088], ["O", "1a", 0.2392, 0.2307, 0.7643], ["O", "1a", 0.2453, 0.2374, 0.2334], ["O", "1a", 0.2869, 0.7164, 0.2985], ["O", "1a", 0.304, 0.7232, 0.7077], ["O", "1a", 0.5096, 0.9197, 0.0072], ["O", "1a", 0.5237, 0.0646, 0.4945], ["O", "1a", 0.7183, 0.2849, 0.7826], ["O", "1a", 0.7317, 0.2929, 0.2143], ["O", "1a", 0.8015, 0.7631, 0.2942], ["O", "1a", 0.8051, 0.7696, 0.7083], ["O", "1a", 0.9919, 0.4163, 0.4934]], "relaxed_in": "r²SCAN+U (U = 1.4 eV on Ti)", "before_relaxation": {"source": "a guess, made by putting other elements into another crystal's structure, and relaxing or resizing it with learned potentials", "space_group": "Pm", "cell": {"a": 5.593, "b": 7.873, "c": 5.618, "beta": 90.13}, "sites": [["Ba", "1a", 0, 0, 0], ["La", "1a", 0.4871, 0, 0.4932], ["La", "1b", 0.0302, 0.5, 0.9917], ["La", "1b", 0.531, 0.5, 0.4964], ["Ti", "2c", 0.0088, 0.2513, 0.4961], ["Ti", "2c", 0.5094, 0.252, 0.0001], ["O", "1a", 0.0285, 0, 0.5267], ["O", "1a", 0.504, 0, 0.94], ["O", "1b", 0.5148, 0.5, 0.051], ["O", "1b", 0.9884, 0.5, 0.4375], ["O", "2c", 0.2516, 0.2403, 0.2409], ["O", "2c", 0.273, 0.2858, 0.7345], ["O", "2c", 0.7328, 0.2246, 0.275], ["O", "2c", 0.7738, 0.2836, 0.7634]]}}, "notes_on_the_results": {"notes": ["A learned potential took the first steps in at least one of the crystal's relaxations, and DFT finished the one that gave this structure. No distortion of lower symmetry was looked for, except any that an order of spins or orbitals brings, so the crystal may be unstable against one.", "The crystal's relaxation began in space group Pm with 20 atoms in the primitive cell, and didn't keep that symmetry.", "The magnetic order is undecided, since the lowest states are too close to rank with confidence.", "Occupations of the d shells' natural orbitals, out of 1 for each spin, with U = 1.4 eV on Ti: Ti2, majority 0.29, 0.28, 0.24, 0.21, 0.18 and minority 0.28 × 2, 0.16, 0.15 × 2; Ti1, majority 0.88, 0.25, 0.20, 0.17, 0.13 and minority 0.23, 0.20, 0.11 × 2, 0.08; Ti3, majority 0.90, 0.25, 0.20, 0.16, 0.13 and minority 0.23, 0.19, 0.11 × 2, 0.08; Ti4, majority 0.91, 0.25, 0.20, 0.15, 0.12 and minority 0.23, 0.20, 0.11 × 2, 0.08.", "The electrons with a U may settle in several states, and this is the lowest that a search found in this cell. The orbitals with a U have less symmetry than the starting structure, and the atoms were free to follow.", "Whether the band gap is direct is left open, since the calculated cell is nearly 2 copies of a smaller one, whose bands it folds together."]}, "run_times": {"relaxation_and_ground_state": ["The learned potential PET-MAD, first guess at the structure, which DFT may not use (20 atoms): 15 s on 4 vCPUs (AMD EPYC).", "r²SCAN+U single point, 13 runs (20 atoms): from 23 s (72 k-points, light settings) to 2.2 min (350 k-points) on 4 vCPUs, summing to 11 min.", "r²SCAN+U single point, 227 runs: from 7 s (20 atoms, 24 k-points, spin-polarised, light settings) to 23 min (80 atoms, 45 k-points, spin-polarised) on 16 vCPUs, summing to 3.4 h.", "r²SCAN+U search for the lowest filling of the orbitals, 7 runs (20 atoms, 12 k-points, spin-polarised, light settings): 30 s to 7.2 min each on 4 vCPUs, summing to 17 min.", "r²SCAN+U search for the lowest filling of the orbitals (20 atoms, 12 k-points, spin-polarised, light settings): 11 s on 16 vCPUs (Intel Xeon).", "r²SCAN+U relaxation, 32 runs: from 30 s (20 atoms, 72 k-points, spin-polarised, 2 steps) to 4.8 min (40 atoms, 90 k-points, spin-polarised, 6 steps) on 16 vCPUs, summing to 61 min.", "r²SCAN+U relaxation, 2 runs (20 atoms): 5.4 min (150 k-points, 6 steps) and 7.7 min (72 k-points, 8 steps) on 4 vCPUs (Intel Xeon).", "r²SCAN+U single point, 19 runs (spin-polarised, light settings): from 40 s (40 atoms, 36 k-points) to 5.7 min (20 atoms, 108 k-points) on 16 vCPUs, summing to 20 min.", "r²SCAN+U single point with band energies, 3 runs (20 atoms, 150 k-points, spin-polarised): from 49 s (bands at 15 k-points) to 3.9 min (bands at 260 k-points) on 16 vCPUs (Intel Xeon), summing to 6.2 min.", "Together these used 80 vCPU-hours."]}}